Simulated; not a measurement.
{"formula": "Sc5TiIn6", "space_group": "Immm", "property": "magnetic moments under pressure", "method": {"name": "r²SCAN, from cells of slightly less and more volume with the shape and atoms relaxed, at 0 K", "program": "dft", "known_error": "In our tests of r²SCAN on three strongly magnetic metals, the net moment's fall with pressure was within 12% of the measured one in two of them, but three times too small in YFe₂, and in 29 crystals whose d ln m/d ln V was 1 or more, another meta-GGA found no magnetic order in half, and typically differed by a factor of two in the rest."}, "notes": ["The remaining notes are on the crystal's structure and ground state.", "r²SCAN can give a metal moments that are too large, or that the real one lacks, and can choose the wrong order."], "values": {"log_moment_slope_with_log_volume": 0.56, "hydrostatic_bulk_modulus_GPa": 75.0}, "structure": {"cell": {"a": 4.459, "b": 8.77, "c": 13.361}, "sites": [["Sc", "2a", 0, 0, 0], ["Sc", "4i", 0, 0, 0.3396], ["Sc", "4j", 0.5, 0, 0.1679], ["Ti", "2d", 0.5, 0, 0.5], ["In", "4h", 0, 0.2503, 0.5], ["In", "8l", 0, 0.2503, 0.1657]], "relaxed_in": "r²SCAN", "starting_structure": "a calculated one from the Alexandria database"}, "ground_state": {"method": "r²SCAN", "program": "dft", "energy_above_hull_meV_per_atom": 0, "magnetic_order": "antiferromagnetic"}, "notes_on_the_results": {"notes": ["With 2% less and more volume (steps of 0.02 in ln V), and the shape and atoms relaxed, in the same magnetic order, the pressure changes by +1.56 and −1.43 GPa, which is a bulk modulus of 75.0 GPa. Each 1% of volume changes a by 0.35%, b by 0.30% and c by 0.35%.", "The integral of the spin density's size, which is 0.39 μB per atom, changes by −1.10% when squeezed and by +1.12% when stretched, so d ln m/d ln V is 0.56."]}, "run_times": {"this_property": ["r²SCAN relaxation in a fixed cell, 6 runs (24 atoms, 180 k-points, spin-polarised): from 40 s to 78 s (both of those: 2 steps) on 16 vCPUs, summing to 5.1 min."]}}